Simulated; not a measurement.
{"formula": "CoCr2Se3S", "space_group": "Cm", "property": "dielectric response", "method": {"name": "r²SCAN finite displacements for the vibrations and the Born charges, by forces and Berry phases, and HSE06 perturbation theory for the electronic permittivity, at 0 K, in its magnetic order", "program": "dft", "known_error": "In our tests of this method on magnetic insulators in which HSE06 gave a value, most of them with a U, the electronic permittivity was typically 5% from the measured one (12 crystals, whose mean errors reached 10%), and the static one typically 7% (15, many measured at room temperature, whose mean errors reached 21%)."}, "notes": ["Perturbation theory here doesn't take r²SCAN with spin, so the electronic permittivity is HSE06's, on the same structure.", "The indices and the reflectance, at normal incidence, hold well below the gap and above the vibrations, and the polarisability is by Clausius and Mossotti's relation. A single permittivity is a mean over directions, and the single index and the reflectance follow from the mean electronic permittivity. The principal indices are listed lowest first, and the birefringence is their spread.", "Tensors have x along a and y in the plane of a and b, and a Born tensor is that of the atom at its site's listed position, with a row for each direction of the field. An element's sites are numbered in the structure's order.", "The listed frequencies are harmonic, at Γ and transverse, with each degenerate set given once. Stability away from Γ wasn't calculated.", "The static permittivity is for a cell that keeps its shape, so it leaves out any part from a piezoelectric strain.", "The remaining notes are on the crystal's structure and ground state.", "r²SCAN's large moments can open a gap in a chalcogenide or pnictide of Fe, Co or Ni that is really a metal, as FeSe is, though a real gap may also be over twice as wide.", "r²SCAN can choose the wrong magnetic order, or give one to a crystal that really has none."], "caution": "Some of these results are doubtful; see the notes after them.", "values": {"static_permittivity": 15.9, "electronic_permittivity": 10.9, "ionic_permittivity": 4.96, "refractive_index": 3.31, "principal_refractive_indices": [3.165, 3.285, 3.468], "birefringence": 0.302, "reflectance_below_the_gap": 0.287, "electronic_polarisability_Å3_per_formula_unit": 23.6, "static_permittivity_tensor": [[14.1, 0, 2.1], [0, 18.6, 0], [2.1, 0, 15.1]], "electronic_permittivity_tensor": [[10.0, 0, 0], [0, 12.0, 0], [0, 0, 10.8]], "born_charges_e": [{"site": "Co", "mean": 2.4, "tensor": [[3.04, 0, 1.12], [0, 2.6, 0], [1.62, 0, 1.55]]}, {"site": "Cr1", "mean": 1.87, "tensor": [[0.67, 0, -0.56], [0, 2.64, 0], [-0.93, 0, 2.31]]}, {"site": "Cr2", "mean": 2.19, "tensor": [[0.92, 0, -0.5], [0, 3.04, 0], [-0.86, 0, 2.59]]}, {"site": "Se1", "mean": -1.92, "tensor": [[-1.62, 0, -0.2], [0, -2.73, 0], [-0.13, 0, -1.4]]}, {"site": "Se2", "mean": -2.0, "tensor": [[-1.76, 0, -0.09], [0, -2.82, 0], [-0.06, 0, -1.43]]}, {"site": "Se3", "mean": -1.11, "tensor": [[-0.49, 0, 0.09], [0, -1.17, 0], [0.18, 0, -1.67]]}, {"site": "S", "mean": -1.42, "tensor": [[-0.76, 0, 0.14], [0, -1.56, 0], [0.18, 0, -1.95]]}], "infrared_active_frequencies_cm-1": [108, 121, 121, 140, 150, 162, 162, 170, 179, 184, 218, 229, 249, 251, 279, 306, 321, 339], "permittivity_that_each_adds": [0.41, 0.01, 0.05, 0.61, 1.11, 0.22, 0.09, 0.94, 0.01, 0.0, 0.0, 0.08, 0.31, 0.32, 0.04, 0.4, 0.29, 0.08], "other_optical_frequencies_cm-1": [], "highest_polar_longitudinal_frequency_cm-1": 346}, "structure": {"cell": {"a": 13.128, "b": 3.608, "c": 6.187, "beta": 118.71}, "sites": [["Co", "2a", 0, 0, 0], ["Cr", "2a", 0.2511, 0, 0.2605], ["Cr", "2a", 0.7366, 0, 0.6968], ["Se", "2a", 0.361, 0, 0.0139], ["Se", "2a", 0.6276, 0, 0.9507], ["Se", "2a", 0.8776, 0, 0.5347], ["S", "2a", 0.1249, 0, 0.4349]], "relaxed_in": "r²SCAN", "starting_structure": "a calculated one from the Materials Project"}, "ground_state": {"method": "r²SCAN", "program": "dft", "energy_above_hull_meV_per_atom": 43, "magnetic_order": "antiferromagnetic"}, "notes_on_the_results": {"notes": ["Of the 4.96 that the ions add to the mean permittivity, 1.11 comes from the vibration at 150 cm⁻¹ (kinetic energy 52% Co and 45% Se), 0.94 from that at 170 cm⁻¹ (57% Se, 26% Cr and 13% S) and 0.61 from that at 140 cm⁻¹ (50% Co, 38% Se and 11% Cr). The lowest vibration that adds 0.1 or more is at 108 cm⁻¹ (74% Co, 15% Se and 10% Cr), and adds 0.41. The polar vibrations' mean frequency, weighted by what each adds and taken over inverse squares, is 164 cm⁻¹.", "The lowest optical vibration's kinetic energy is 74% Co, 15% Se and 10% Cr, and the highest one's 63% S and 35% Cr.", "Where the gap without exact exchange is narrow or closed, as it is here, HSE06's electronic permittivity can be far off.", "Whether it has a gap depends on its magnetic state, since it is a metal in at least one other that was tried.", "For comparison, the crystal was relaxed again and calculated wholly in PBEsol, with a U of 3.32 eV on Co and 2.8 eV on Cr. Its volume there is 1.2% smaller. Its gap on the k-mesh is then 0.34 eV. That gives a mean electronic permittivity of 20.33 and a static one of 24.6, with the lowest vibration at 110 cm⁻¹. That relaxation, and any run in PBEsol with phonons or Berry phases, count in this record's times, but not in its values."]}, "run_times": {"this_property": ["r²SCAN finite-difference Γ-point phonons with their ground state (14 atoms, 160 k-points, spin-polarised): 18 min on 16 vCPUs (Intel Xeon).", "r²SCAN single point with Berry-phase polarisation, 15 runs (14 atoms, 10×10×10 k-mesh, spin-polarised): 2.9 to 7.9 min each on 16 vCPUs, summing to 74 min.", "r²SCAN single point with Berry-phase polarisation, 14 runs (14 atoms, 10×10×10 k-mesh, spin-polarised): 2.5 to 9.7 min each on 32 vCPUs, summing to 80 min.", "HSE06 single point (14 atoms, 36 k-points, spin-polarised): 2.1 min on 16 vCPUs (Intel Xeon).", "HSE06 DFPT permittivity and Born charges with their ground state (14 atoms, 36 k-points, further k-points of its own for the field's response, spin-polarised): 86 min on 32 vCPUs (Intel Xeon).", "PBEsol+U single point, 12 runs (14 atoms, spin-polarised): from 13 s (20 k-points, light settings) to 53 s (40 k-points) on 4 vCPUs (Intel Xeon), summing to 6.2 min.", "PBEsol+U single point (14 atoms, 160 k-points, spin-polarised): 12 s on 16 vCPUs (AMD EPYC).", "PBEsol+U search for the lowest filling of the orbitals, 2 runs (14 atoms, 15 k-points, spin-polarised, light settings): 31 to 87 s each on 4 vCPUs (Intel Xeon).", "PBEsol+U relaxation (14 atoms, 80 k-points, spin-polarised, 5 steps): 14 s on 16 vCPUs (AMD EPYC).", "PBEsol+U single point with band energies, 3 runs (14 atoms, 160 k-points, spin-polarised): from 24 s (bands at 15 k-points) to 36 s (bands at 38 k-points) on 16 vCPUs, summing to 92 s.", "PBEsol+U DFPT Γ-point phonons, permittivity and Born charges with their ground state (14 atoms, 160 k-points, 640-point k-mesh for the density and further k-points of its own for the field's response, spin-polarised): 8.8 min on 32 vCPUs (Intel Xeon).", "Together these used 119 vCPU-hours."]}}